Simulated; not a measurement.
{"formula": "Ba2RhIrSi2", "space_group": "P-4m2", "property": "Bader charges", "method": {"name": "r²SCAN+rVV10, with Bader's analysis of the density", "program": "our DFT code", "known_error": "In our tests on over 100 crystals, our DFT code's and VASP's mean charges of an element differed by 0.01 e in the median, and by about 0.3 e at most, in perchlorates, where our DFT code's match a calculation with all the electrons."}, "notes": ["A Bader charge is not an oxidation state: in a salt it's usually smaller, and in an alloy it also counts how the atoms share the space.", "Our own script averages the atoms' charges, and gives any maximum of the density on a bond between two like atoms of a non-metal or metalloid to those atoms.", "The values leave out spin–orbit coupling."], "caution": "Some of these results are doubtful; see the notes after them.", "values": {"mean_charges_e": null}, "structure": {"cell": {"a": 4.105, "c": 9.814}, "sites": [["Ba", "2g", 0, 0.5, 0.2941], ["Rh", "1a", 0, 0, 0], ["Ir", "1b", 0.5, 0.5, 0], ["Si", "2g", 0, 0.5, 0.8779]], "relaxed_in": "r²SCAN+rVV10", "starting_structure": "a calculated one from the Open Quantum Materials Database"}, "ground_state": {"method": "r²SCAN+rVV10", "program": "our DFT code", "energy_above_hull_meV_per_atom": 0, "magnetic_order": "ferromagnetic", "kind_of_order_is_decided_in_this_method": false}, "notes_on_the_results": {"notes": ["A run for this analysis departs from the ground state's: a moment differs by 0.70 μB. So one of the two isn't converged, or they are in different states. For that reason its figures, which follow, don't count as the crystal's values.", "Bader charges, in e, as each element's mean: Ba +0.99, Rh −0.91, Ir −1.69 and Si +0.31.", "The atoms' regions have mean volumes, in Å³, of: Ba 38.6, Rh 19.3, Ir 23.5 and Si 22.7.", "The remaining notes are on the crystal's structure and ground state.", "The magnetic order is undecided, since a rougher run with opposed spins, which are slight within the atomic spheres, ended near or below parallel spins and wasn't followed up. DFT often gives a metal weak moments that the real one lacks, so this one's may not be real.", "The moments vanish in a run with spin–orbit coupling, so the magnetic order that is given may exist only without it."]}, "run_times": {"this_property": ["Our DFT code, r²SCAN+rVV10 single point with Bader charges, 2 runs (6 atoms, 576 k-points, spin-polarised): 2.5 to 3.0 min each on 4 vCPUs (AMD EPYC)."]}}